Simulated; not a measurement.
{"formula": "PrNi2Bi2", "space_group": "P4/nmm", "property": "electric field gradients and quadrupole couplings", "method": {"name": "r²SCAN", "program": "our DFT code", "known_error": "In our tests on 74 crystals, 83 quadrupole couplings of various elements lay typically 10% from the measured ones, and within 25% four times in five, though small ones can be far off."}, "notes": ["The gradients are for atoms at rest. Vzz is the tensor's principal value of largest size. A coupling is the size of eQVzz/h, for the isotope's tabulated quadrupole moment Q (Stone, IAEA, INDC(NDS)-0833, 2021, and for Bi arXiv:2503.19488). A site's number counts its element's sites in the structure's order. The gradients are calculated with harder PAW data than usual, which can change the gradients at elements other than Bi by about a tenth.", "Spin–orbit coupling is left out, which can move the gradients at and beside Bi. In our tests it moved some heavy elements' by next to nothing, and Bi's in Bi₂Se₃ by over half.", "In our tests on five metals of lanthanides with 4f in the core, each relaxed in both codes, our DFT code's and VASP's gradients at atoms other than the lanthanide and Pt differed by up to a quarter, and small ones and their asymmetries by more.", "Any hyperfine field from the 4f moments of Pr is left out.", "The remaining notes are on the crystal's structure and ground state.", "Pr is calculated as trivalent, with its 4f electrons held in the core, so their moment and levels are left out. Its PAW file is pslibrary's, regenerated with an added f projector that was set by agreement with VASP.", "The ground state's values with spin–orbit coupling are our DFT code's without it, plus the changes that VASP finds in r²SCAN, since our DFT code can't add it with our PAW files that hold 4f electrons in the core."], "caution": "Some of these results are doubtful; see the notes after them.", "values": {"sites": {"Pr": {"Vzz_1e21_V_per_m2": null}, "Ni1": {"Vzz_1e21_V_per_m2": -0.72, "asymmetry": 0.0, "isotope": "61Ni", "quadrupole_coupling_size_MHz": 2.83, "highest_NQR_line_MHz": 1.42}, "Ni2": {"Vzz_1e21_V_per_m2": -0.36, "asymmetry": 0.0, "isotope": "61Ni", "quadrupole_coupling_size_MHz": 1.4, "highest_NQR_line_MHz": 0.699}, "Bi1": {"Vzz_1e21_V_per_m2": -33.1, "asymmetry": 0.0, "Vzz_axis": "along c", "isotope": "209Bi", "quadrupole_coupling_size_MHz": 338, "highest_NQR_line_MHz": 56.3}, "Bi2": {"Vzz_1e21_V_per_m2": -3.19, "asymmetry": 0.0, "Vzz_axis": "along c (towards a neighbouring Ni)", "isotope": "209Bi", "quadrupole_coupling_size_MHz": 32.6, "highest_NQR_line_MHz": 5.43}}}, "structure": {"origin_choice": 2, "cell": {"a": 4.634, "c": 10.125}, "sites": [["Pr", "2c", 0.25, 0.25, 0.2317], ["Ni", "2a", 0.75, 0.25, 0], ["Ni", "2c", 0.25, 0.25, 0.6235], ["Bi", "2b", 0.75, 0.25, 0.5], ["Bi", "2c", 0.25, 0.25, 0.8755]], "relaxed_in": "r²SCAN", "starting_structure": "a calculated one from the Materials Project"}, "ground_state": {"method": "r²SCAN", "program": "our DFT code", "energy_above_hull_meV_per_atom": 117, "magnetic_order_without_4f_moments": "none"}, "notes_on_the_results": {"notes": ["In 10²¹ V/m², Vzz comes out as +0.49 (asymmetry 0.00) at Pr. That isn't given as a value, since the 4f electrons are frozen as a round shell, which leaves out their own gradient.", "By Löwdin's projections, Bi1's p orbital along the axis of Vzz holds 1.30 electrons, and the two across it 1.09 each on average; Bi2's p orbital along the axis of Vzz holds 1.25 electrons, and the two across it 1.25 each on average. These counts move charge from anions to cations, so they compare only between sites with like neighbours, and to about 0.03 electron. In our tests such counts followed large changes of a gradient, but not always those of about 10%.", "The gradient at Ni1 and Ni2 is less sure than the known error says. In our repeats of gradients over 0.3 × 10²¹ V/m² that passed our other checks, our DFT code's and VASP's sizes differed by over a quarter at 17 of 48 sites of Ni and 12 of 44 of Ir, against 4% of all others.", "At Ni1 and Ni2, a coarser mesh of k-points may change the gradient by up to a quarter, or by 0.04 × 10²¹ V/m² where it is small.", "The remaining notes are on the crystal's structure and ground state.", "Learned potentials relaxed some other structures of this formula and put them higher, and DFT didn't calculate them, so one may still be lower."]}, "run_times": {"this_property": ["Our DFT code, r²SCAN single point with electric field gradients, 2 runs (10 atoms, 800 eV cutoff): 46 s (968 k-points) and 62 s (1,800 k-points) on 16 vCPUs (AMD EPYC).", "Our DFT code, r²SCAN single point (10 atoms, 432 k-points): 32 s on 4 vCPUs (AMD EPYC).", "Together these used 31 vCPU-minutes."]}}